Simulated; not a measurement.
{"material": "amorphous Si₉₀La₁₀ oxide", "nominal_atomic_percent": {"La": 3.39, "O": 66.1, "Si": 30.51}, "how_its_cells_were_made": "The learned potential PET-MAD-S 1.6 cooled 6 melts of about 100 atoms (starting temperature 4100 to 4500 K) at 91 to 99 K/ps, with its pressure corrected to DFT's, to 45% of their starting temperature, and then to 300 K in a few ps. VASP, in r²SCAN+rVV10 without spin, then relaxed each glass's atoms and volume at 0 K. Springs kept the hot anions from pairing. So fast a quench leaves more disorder than a real glass has, and the composition may really crystallise or unmix.", "cells": 6, "density": {"method": "The volume that VASP's r²SCAN+rVV10 gave after the learned potential's quench.", "known_error": "It was 4% from the measured density (root mean square) in 45 oxide glasses and dense films.", "caution": "Some of these results are doubtful; see the notes after them.", "g_per_cm3": 2.69, "notes_on_the_results": {"caution": ["In cell 2, 10% of the volume lies over 2.2 Å from any atom, where another cell of this glass has 2%. Such holes can put the density, the conductivity and the dielectric constants far under a dense film's."]}}, "thermal_conductivity": {"method": "Calculated by the harmonic theory of Allen and Feldman, in r²SCAN+rVV10 without spin, by our plane-wave PAW DFT code. That relaxed each cell's atoms again at its volume, to 0.003 eV/Å, and found its force constants by perturbation theory, at 500 eV and Γ. They were interpolated to 4×4×4 wavevectors, with the long-ranged forces of the Born charges. A mode's diffusivity sums its couplings to the others by the heat flux, and we gave that sum's delta function a Gaussian's standard deviation of 1.4 to 1.5 meV, which is four spacings of the lower half of the modes. The modes have Bose–Einstein statistics, and the structure is frozen at every temperature. Anharmonicity, the long free paths of sound waves, any electrons' heat and a film's interfaces are left out.", "known_error": "It usually reads low, and it failed its check on films. For about 55 bulk oxide glasses at room temperature, it gave a median 0.8 of the measured value, and 0.65 to 1.1 for eight in ten. About a quarter of those were measured as diffusivities, which we multiplied by our own heat capacities. For 19 oxide and nitride films the median was 0.8 too, but that range was 0.5 to 1.6, and it predicted the changes between one laboratory's films no better than assuming none. In–Zn and In–Ga–Zn oxides read 0.45 to 0.75, and no oxide of Hf or Zr could be checked. Other temperatures are nearly unchecked, and the cold values can be much lower still, as Si₃N₄'s was at 100 K.", "numerical_tests": "In tests on three to fourteen oxide cells each, other k-points, a higher cutoff or HSE06 moved the value at 300 K by under 2%. Twice the atoms moved Al₂O₃'s by 2%, and SiO₂'s by −1 ± 8%. VASP's force constants, with our own sum, agreed within 3% in two cells.", "at_300_k_w_per_m_k": 0.85, "its_standard_error_over_the_cells": 0.03, "by_cell_at_300_k_w_per_m_k": {"1": 0.841, "2": 0.818, "3": 0.775, "4": 0.851, "5": 0.854, "6": 0.961}, "thermal_diffusivity_at_300_k_mm2_per_s": 0.496, "by_temperature_w_per_m_k": {"100 K": 0.429, "150 K": 0.59, "200 K": 0.704, "250 K": 0.787, "300 K": 0.85, "400 K": 0.937, "500 K": 0.993, "600 K": 1.03}}, "minimum_thermal_conductivity": {"method": "Cahill and Pohl's formula, for comparison, with the speeds of sound from Voigt's averages of VASP's r²SCAN+rVV10 elastic constants. For those a learned potential proposed how the ions follow a strain.", "known_error": "For about 75 oxides and nitrides, the value at 300 K was a median 1.0 times the measured one, and 0.7 to 1.6 for eight in ten. Such cells' Young's moduli average about a fifth under the measured ones, so the speeds are probably a tenth low.", "longitudinal_and_transverse_speeds_km_per_s": [5.19, 3.16], "at_300_k_w_per_m_k": 0.95, "at_high_temperature_w_per_m_k": 1.1}, "thermodynamics": {"method": "Our harmonic sums over the same r²SCAN+rVV10 modes of our DFT code, at constant volume.", "known_error": "They weren't checked against measurements. They leave out anharmonicity, expansion, the glass transition and the configurational entropy.", "heat_capacity_j_per_g_k": {"100 K": 0.24, "150 K": 0.368, "200 K": 0.475, "250 K": 0.564, "300 K": 0.639, "400 K": 0.754, "500 K": 0.832, "600 K": 0.885}, "vibrational_entropy_at_300_k_j_per_k_and_mole_of_atoms": 15.2, "zero_point_energy_mev_per_atom": 100.0}, "vibrations": {"method": "Our sums over the same harmonic r²SCAN+rVV10 modes and Allen–Feldman diffusivities of our DFT code, with the cells pooled. A participation ratio is 1 where all atoms share a mode's energy equally.", "known_error": "They weren't checked against measurements. In four cells of various glasses, VASP's wavenumbers agreed within about 5 cm⁻¹ (root mean square). So small a cell describes the lowest band poorly, and overstates a localised mode's participation ratio.", "columns": ["per cent of the modes", "their mean diffusivity in mm²/s", "per cent of the conductivity at 300 K", "their mean participation ratio at Γ", "per cent of the infrared intensity at Γ, by the Born charges of every cell"], "by_wavenumber_per_cm": {"0 to 100": [7.6, 0.793, 19.9, 0.3, 0.3], "100 to 200": [11.9, 0.702, 26.5, 0.46, 1.0], "200 to 300": [11.8, 0.552, 19.2, 0.46, 1.6], "300 to 400": [12.9, 0.44, 15.0, 0.49, 4.6], "400 to 500": [12.4, 0.325, 9.2, 0.46, 11.0], "500 to 600": [5.3, 0.242, 2.5, 0.39, 2.9], "600 to 700": [4.4, 0.342, 2.3, 0.37, 2.1], "700 to 800": [6.3, 0.306, 2.4, 0.29, 3.9], "800 to 900": [5.9, 0.146, 0.9, 0.2, 6.1], "900 to 1000": [4.4, 0.083, 0.3, 0.1, 15.4], "1000 to 1100": [8.6, 0.189, 0.9, 0.22, 37.0], "1100 to 1200": [6.6, 0.268, 0.7, 0.19, 11.1], "1200 to 1300": [1.9, 0.216, 0.1, 0.08, 3.1]}}, "dielectric_response": {"method": "Perturbation theory in r²SCAN+rVV10 by our DFT code, on a shifted 2×2×2 mesh, with the ions' part from the harmonic modes at Γ. One soft mode can dominate that part in a cell, so these are medians over every cell.", "known_error": "These weren't themselves checked against measurements. In 356 oxide cells both constants were a median 2% above those of a method in VASP, whose static constant erred by about 25% against measured oxides. That one was 1.6 to 1.8 times too high for five of nine films with much La or Zr, and only 0.4 to 0.6 of the four highest measured constants, those of Nb₂O₅, SrTa₂O₆, LaLuO₃ and a bismuth borate.", "electronic_dielectric_constant": 2.35, "static_dielectric_constant": 5.58, "mean_born_charges_e": {"La": 3.68, "O": -1.7, "Si": 3.26}}, "run_times": ["r²SCAN+rVV10 relaxation, perturbation theory with a field and Allen–Feldman sums in our DFT code, 6 runs (98 to 103 atoms): 437 to 776 s each on 16 vCPUs (AMD EPYC)."]}